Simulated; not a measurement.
{"material": "amorphous Ta₂O₅ on monolayer MoS₂", "family": "amorphous insulators on monolayer channels", "design": {"channel": "MoS2", "host": "Ta", "guest": null, "share": 0.1, "nitrogen": 0}, "what": "one periodic stack of amorphous Ta₂O₅ and monolayer MoS₂, with two interfaces", "formula": "Mo12Ta30H8O79S24", "method": "A stack is periodic, with one perfect trigonal prismatic sheet of 12 formula units between the two faces of a film of the insulator. The film was melted and quenched alone by the learned potential PET-MAD, with every mass set to 25 u, and four hydrogens on each face, which extra anions balance (two H₂O in an oxide). Restraints kept it within 21 Å, the anions apart, and each hydrogen on an anion near its face. That potential, with D3's dispersion, laid the sheet on the film and set the stack's height. Then r²SCAN+rVV10 relaxed its atoms for up to about eight steps at Γ, and r²SCAN at one other k-point lined up the sheet and the film's middle by the potentials at their atoms. The insulator's edges are medians over 6 cells of the glass alone, which PET-MAD quenched and r²SCAN relaxed. They are from PBE0 with 1/ε∞ of exact exchange, in one snapshot of PET-MAD's zero-point and 300 K vibrations. The sheet is cut from the 2H crystal, as r²SCAN+rVV10 relaxes that. Its edges are the free sheet's in HSE06, each moved as spin–orbit coupling moves r²SCAN's. The code is our DFT code, but for the crystal, the spin–orbit shifts and the glass's ε∞, which are VASP's.", "check_against_measurements": {"summary": "This method failed its check, against 20 barriers for holes by photoemission on MoS₂ and WS₂ of one or more layers. A change of insulator was 1.31 eV off (root mean square), where 0.5 was allowed and predicting no change gives 1.28. The values were 1.0 eV off, and the worst, one each of TiO₂ and ZnO, 2.5 eV. Three changes of channel on silica were 0.95 eV off, against 0.57. Six conduction edges by internal photoemission were from 0.4 eV too low to 1.4 eV too high. These figures are from before hydrogen was tethered to the anions in the melt. The channel's gap, which the barrier for electrons subtracts, is unchecked, as are the density, the permittivity and the bonds.", "properties": {}}, "caveats": ["The barriers rest on the dipoles of the film's faces, which the potential and the assumed amount of hydrogen set, and the standard errors leave that out. The potential feels no long-range field, and nothing keeps a film unpolarised. So a stack's barriers are for the film's middle, between faces whose own can differ by 2 eV. An insulator that is grown on a sheet may meet it quite differently, and its screening of the sheet's gap isn't included.", "A stack has a gap if r²SCAN gives it over 0.3 eV at its one k-point. The others are averaged in, and the mean is unsound if they are the majority.", "By our own rule, a cell is partly crystallised if its cations' strongest Bragg peak is over half a perfect crystal's. Glassy ones have 0.15 to 0.4 of it, and some lie between.", "The hybrid's gaps of these glasses can miss those of real films by about 2 eV either way. Silica's is 9.9 eV against a measured 8.9 (Afanas'ev and Stesmans, 2000).", "The quick quench leaves defects in some films, such as molecules of water, or silicon with under four anions."], "this_stack": {"electron_barrier_ev": 1.188, "hole_barrier_ev": 2.403, "r2scan_gap_at_one_k_point_ev": 2.125}, "mean_of_all_stacks": {"electron_barrier_ev": 1.16, "hole_barrier_ev": 2.431, "percent_with_a_gap": 100.0}, "partly_crystallised": false, "strongest_bragg_peak_of_the_cations": 0.281, "closest_pair_across_without_hydrogen": {"atoms": "S–O", "angstrom": 2.95}, "hydrogens_on_no_anion": 0, "oxygens_with_two_or_more_hydrogens": 1, "quench_ps": 13.8, "structure_from_learned_potential": {"lattice_angstrom": [[11.0, 0.0, 0.0], [-5.5, 9.526, 0.0], [0.0, 0.0, 26.618]], "sites_fractional": [["Mo", 0.1844, 0.6697, 0.0509], ["S", 0.8493, 0.3356, 0.9921], ["S", 0.85, 0.3357, 0.1091], ["Mo", 0.3506, 0.0035, 0.0507], ["S", 0.0187, 0.6694, 0.9929], ["S", 0.017, 0.6697, 0.1092], ["Mo", 0.1831, 0.1694, 0.0507], ["S", 0.8513, 0.8369, 0.992], ["S", 0.8498, 0.8363, 0.1086], ["Mo", 0.35, 0.5018, 0.05], ["S", 0.017, 0.1695, 0.9921], ["S", 0.0161, 0.1694, 0.1088], ["Mo", 0.5174, 0.8372, 0.0503], ["S", 0.1832, 0.5028, 0.9919], ["S", 0.1828, 0.5016, 0.1085], ["Mo", 0.5154, 0.3345, 0.0511], ["S", 0.184, 0.0032, 0.9924], ["S", 0.1837, 0.0033, 0.1091], ["Mo", 0.6842, 0.6689, 0.0498], ["S", 0.3497, 0.3346, 0.9922], ["S", 0.3495, 0.3363, 0.1091], ["Mo", 0.8503, 0.0034, 0.0504], ["S", 0.5172, 0.6704, 0.9919], ["S", 0.5192, 0.6698, 0.1076], ["Mo", 0.6832, 0.1694, 0.0507], ["S", 0.3501, 0.8368, 0.9922], ["S", 0.3511, 0.8377, 0.109], ["Mo", 0.8499, 0.5018, 0.0507], ["S", 0.5167, 0.1694, 0.9924], ["S", 0.5168, 0.1692, 0.1094], ["Mo", 0.0175, 0.8363, 0.0507], ["S", 0.6811, 0.4996, 0.9926], ["S", 0.6831, 0.5029, 0.1089], ["Mo", 0.0159, 0.3353, 0.0503], ["S", 0.684, 0.0039, 0.992], ["S", 0.6839, 0.0032, 0.1089], ["O", 0.1517, 0.0584, 0.6381], ["Ta", 0.5782, 0.7036, 0.3498], ["Ta", 0.9296, 0.1278, 0.5122], ["O", 0.957, 0.8079, 0.4016], ["O", 0.5935, 0.1719, 0.5825], ["O", 0.2578, 0.0138, 0.3122], ["O", 0.3642, 0.3191, 0.3427], ["O", 0.5807, 0.4922, 0.6975], ["Ta", 0.7177, 0.7427, 0.7806], ["O", 0.4246, 0.2374, 0.6489], ["O", 0.1383, 0.6546, 0.259], ["O", 0.7644, 0.8376, 0.334], ["O", 0.5095, 0.6238, 0.7781], ["Ta", 0.7834, 0.7812, 0.577], ["O", 0.8688, 0.9353, 0.7943], ["O", 0.3929, 0.909, 0.2535], ["Ta", 0.7758, 0.5889, 0.6708], ["O", 0.3947, 0.2803, 0.8392], ["O", 0.8306, 0.687, 0.5267], ["O", 0.3964, 0.7457, 0.4893], ["O", 0.3399, 0.1556, 0.5537], ["O", 0.8867, 0.7352, 0.6238], ["Ta", 0.8347, 0.325, 0.7286], ["O", 0.6079, 0.3797, 0.5142], ["O", 0.4369, 0.4319, 0.5897], ["Ta", 0.4987, 0.2046, 0.8021], ["O", 0.1163, 0.1914, 0.5328], ["O", 0.0971, 0.3314, 0.3845], ["Ta", 0.0573, 0.4228, 0.8196], ["O", 0.6403, 0.6844, 0.6338], ["O", 0.7126, 0.9274, 0.611], ["O", 0.8038, 0.2399, 0.6626], ["O", 0.6536, 0.3308, 0.852], ["Ta", 0.094, 0.8705, 0.3485], ["O", 0.4581, 0.0412, 0.8262], ["Ta", 0.5894, 0.8185, 0.4796], ["Ta", 0.6401, 0.0937, 0.3907], ["Ta", 0.3279, 0.7121, 0.2621], ["O", 0.5756, 0.5547, 0.3172], ["O", 0.922, 0.9642, 0.5595], ["Ta", 0.8812, 0.9372, 0.3929], ["Ta", 0.9487, 0.5445, 0.2923], ["O", 0.7106, 0.9988, 0.4983], ["O", 0.7955, 0.3027, 0.3954], ["O", 0.7607, 0.603, 0.8092], ["O", 0.6229, 0.43, 0.4036], ["O", 0.5972, 0.0465, 0.3216], ["O", 0.9595, 0.2827, 0.4717], ["Ta", 0.0038, 0.6896, 0.514], ["O", 0.9149, 0.4701, 0.7876], ["Ta", 0.7036, 0.1107, 0.6138], ["O", 0.4276, 0.7964, 0.864], ["O", 0.165, 0.5727, 0.4322], ["Ta", 0.5809, 0.8218, 0.6656], ["O", 0.8961, 0.5047, 0.4619], ["O", 0.6035, 0.1729, 0.4542], ["O", 0.0452, 0.0258, 0.3519], ["O", 0.817, 0.7178, 0.7241], ["Ta", 0.6916, 0.3679, 0.4557], ["Ta", 0.9519, 0.1217, 0.7734], ["O", 0.8571, 0.1787, 0.5684], ["Ta", 0.5243, 0.3062, 0.5825], ["O", 0.6836, 0.4515, 0.6142], ["O", 0.865, 0.4921, 0.6929], ["O", 0.1019, 0.8756, 0.5476], ["O", 0.4967, 0.9076, 0.415], ["Ta", 0.4453, 0.0711, 0.2962], ["O", 0.3574, 0.1542, 0.7481], ["O", 0.9833, 0.7384, 0.3015], ["O", 0.6613, 0.7716, 0.4206], ["Ta", 0.5639, 0.3713, 0.3334], ["O", 0.2449, 0.5421, 0.8208], ["O", 0.5122, 0.1825, 0.3618], ["O", 0.2218, 0.8126, 0.3727], ["Ta", 0.289, 0.7646, 0.4342], ["O", 0.658, 0.7569, 0.8498], ["Ta", 0.2667, 0.1796, 0.6926], ["Ta", 0.99, 0.405, 0.417], ["O", 0.2679, 0.521, 0.2914], ["O", 0.0232, 0.2361, 0.8333], ["O", 0.9727, 0.4648, 0.8744], ["O", 0.1263, 0.2402, 0.2921], ["O", 0.6637, 0.841, 0.726], ["O", 0.2849, 0.359, 0.6878], ["O", 0.0111, 0.5034, 0.3488], ["Ta", 0.4493, 0.4983, 0.6543], ["O", 0.7548, 0.4601, 0.3092], ["O", 0.5487, 0.9733, 0.6589], ["O", 0.3942, 0.5693, 0.3848], ["Ta", 0.1501, 0.0544, 0.5674], ["Ta", 0.4577, 0.6518, 0.8431], ["O", 0.0302, 0.592, 0.5584], ["O", 0.5125, 0.2498, 0.2704], ["O", 0.8536, 0.6233, 0.902], ["Ta", 0.264, 0.4141, 0.3462], ["O", 0.4077, 0.6479, 0.664], ["O", 0.6562, 0.2689, 0.7542], ["O", 0.0883, 0.1256, 0.7307], ["O", 0.6211, 0.7289, 0.5318], ["O", 0.1762, 0.803, 0.4715], ["O", 0.9085, 0.407, 0.2412], ["O", 0.4807, 0.7657, 0.3108], ["O", 0.3833, 0.6717, 0.2011], ["O", 0.0219, 0.3498, 0.7494], ["O", 0.4207, 0.5074, 0.8893], ["O", 0.7861, 0.0533, 0.3905], ["O", 0.935, 0.008, 0.4585], ["Ta", 0.8189, 0.4972, 0.8469], ["O", 0.7973, 0.1281, 0.7501], ["H", 0.9638, 0.42, 0.2116], ["H", 0.0452, 0.2428, 0.2798], ["H", 0.3672, 0.5804, 0.1917], ["H", 0.0912, 0.1499, 0.3107], ["H", 0.3023, 0.2529, 0.8268], ["H", 0.4388, 0.8867, 0.8522], ["H", 0.8138, 0.684, 0.8997], ["H", 0.4188, 0.4213, 0.8774]]}, "structure_after_r2scan": {"lattice_angstrom": [[11.0, 0.0, 0.0], [-5.5, 9.526, 0.0], [0.0, 0.0, 26.618]], "sites_fractional": [["Mo", 0.1858, 0.6581, 0.0481], ["S", 0.8511, 0.3237, 0.9894], ["S", 0.8527, 0.3248, 0.1068], ["Mo", 0.3518, 0.9913, 0.0479], ["S", 0.0198, 0.6574, 0.9895], ["S", 0.0188, 0.6578, 0.1068], ["Mo", 0.1848, 0.1574, 0.048], ["S", 0.8525, 0.8248, 0.9891], ["S", 0.852, 0.8241, 0.1063], ["Mo", 0.3525, 0.4908, 0.0475], ["S", 0.0183, 0.1576, 0.9891], ["S", 0.018, 0.1573, 0.1065], ["Mo", 0.5187, 0.825, 0.048], ["S", 0.1856, 0.4913, 0.989], ["S", 0.1856, 0.4906, 0.1063], ["Mo", 0.5181, 0.3236, 0.0485], ["S", 0.1852, 0.9911, 0.9891], ["S", 0.1849, 0.9908, 0.1066], ["Mo", 0.6859, 0.6573, 0.0475], ["S", 0.3519, 0.3233, 0.9894], ["S", 0.3512, 0.3242, 0.1067], ["Mo", 0.8515, 0.991, 0.0479], ["S", 0.5193, 0.6591, 0.9892], ["S", 0.5205, 0.6576, 0.1056], ["Mo", 0.685, 0.1575, 0.0484], ["S", 0.3518, 0.8248, 0.9893], ["S", 0.352, 0.8258, 0.1064], ["Mo", 0.8522, 0.4911, 0.048], ["S", 0.5188, 0.1579, 0.9894], ["S", 0.518, 0.157, 0.107], ["Mo", 0.0189, 0.8241, 0.0478], ["S", 0.6834, 0.4884, 0.9897], ["S", 0.6856, 0.4912, 0.1068], ["Mo", 0.0185, 0.324, 0.0478], ["S", 0.6848, 0.9914, 0.9892], ["S", 0.6852, 0.9906, 0.1069], ["O", 0.154, 0.0684, 0.6395], ["Ta", 0.5832, 0.7156, 0.3496], ["Ta", 0.9304, 0.1333, 0.5149], ["O", 0.9646, 0.818, 0.4039], ["O", 0.59, 0.1769, 0.5856], ["O", 0.2657, 0.0242, 0.3151], ["O", 0.3698, 0.3311, 0.3454], ["O", 0.5923, 0.5073, 0.7034], ["Ta", 0.7068, 0.734, 0.7799], ["O", 0.4225, 0.2709, 0.6506], ["O", 0.143, 0.6652, 0.2605], ["O", 0.7703, 0.8495, 0.3347], ["O", 0.498, 0.6217, 0.7784], ["Ta", 0.787, 0.785, 0.578], ["O", 0.8568, 0.9303, 0.7943], ["O", 0.3975, 0.9194, 0.2541], ["Ta", 0.7825, 0.5997, 0.674], ["O", 0.3802, 0.2664, 0.8432], ["O", 0.8368, 0.6943, 0.5267], ["O", 0.4018, 0.754, 0.4904], ["O", 0.3424, 0.1609, 0.5557], ["O", 0.8925, 0.7421, 0.6244], ["Ta", 0.827, 0.3232, 0.7299], ["O", 0.6166, 0.3868, 0.5145], ["O", 0.4423, 0.4409, 0.5841], ["Ta", 0.4911, 0.202, 0.8039], ["O", 0.118, 0.1991, 0.5354], ["O", 0.1065, 0.3426, 0.3876], ["Ta", 0.0482, 0.4187, 0.8221], ["O", 0.6442, 0.6801, 0.634], ["O", 0.7091, 0.9216, 0.6106], ["O", 0.7925, 0.2321, 0.6645], ["O", 0.6432, 0.3261, 0.8542], ["Ta", 0.1006, 0.8782, 0.3502], ["O", 0.4505, 0.0356, 0.824], ["Ta", 0.5937, 0.8216, 0.4803], ["Ta", 0.6445, 0.1004, 0.3913], ["Ta", 0.3322, 0.721, 0.2609], ["O", 0.5775, 0.5643, 0.3182], ["O", 0.9248, 0.9696, 0.5607], ["Ta", 0.8866, 0.9457, 0.3939], ["Ta", 0.9541, 0.5522, 0.2935], ["O", 0.7118, 0.0019, 0.4996], ["O", 0.7992, 0.3113, 0.3971], ["O", 0.7419, 0.5873, 0.8063], ["O", 0.6253, 0.4384, 0.4048], ["O", 0.604, 0.0568, 0.3218], ["O", 0.9596, 0.2884, 0.4738], ["Ta", 0.0104, 0.6997, 0.5132], ["O", 0.9087, 0.4679, 0.789], ["Ta", 0.694, 0.1054, 0.615], ["O", 0.4271, 0.7926, 0.8677], ["O", 0.1672, 0.5795, 0.4348], ["Ta", 0.5724, 0.8089, 0.6638], ["O", 0.9024, 0.5143, 0.4615], ["O", 0.6043, 0.1793, 0.4538], ["O", 0.0489, 0.0327, 0.3526], ["O", 0.833, 0.7295, 0.7264], ["Ta", 0.698, 0.3755, 0.4547], ["Ta", 0.9389, 0.118, 0.7757], ["O", 0.8515, 0.1783, 0.5701], ["Ta", 0.5271, 0.3179, 0.5801], ["O", 0.6772, 0.4574, 0.6174], ["O", 0.8627, 0.4911, 0.6935], ["O", 0.1065, 0.8843, 0.5476], ["O", 0.504, 0.9123, 0.4146], ["Ta", 0.451, 0.0808, 0.2966], ["O", 0.3544, 0.1609, 0.7483], ["O", 0.9885, 0.7462, 0.3037], ["O", 0.6687, 0.7796, 0.4209], ["Ta", 0.5682, 0.3805, 0.3341], ["O", 0.2361, 0.5395, 0.8237], ["O", 0.5181, 0.1922, 0.3623], ["O", 0.2265, 0.8165, 0.3733], ["Ta", 0.2952, 0.7707, 0.4349], ["O", 0.6528, 0.7477, 0.849], ["Ta", 0.2571, 0.1892, 0.6961], ["Ta", 0.9946, 0.4117, 0.419], ["O", 0.2708, 0.5331, 0.2931], ["O", 0.0094, 0.2298, 0.8359], ["O", 0.9602, 0.4585, 0.8758], ["O", 0.1327, 0.2524, 0.2938], ["O", 0.6579, 0.8309, 0.724], ["O", 0.2866, 0.3714, 0.6924], ["O", 0.0134, 0.5069, 0.35], ["Ta", 0.4578, 0.4837, 0.6534], ["O", 0.7599, 0.4742, 0.3118], ["O", 0.5391, 0.9616, 0.6567], ["O", 0.398, 0.5864, 0.3857], ["Ta", 0.1521, 0.0614, 0.5691], ["Ta", 0.4495, 0.6446, 0.8442], ["O", 0.0362, 0.6017, 0.5574], ["O", 0.5169, 0.2611, 0.2715], ["O", 0.8486, 0.6284, 0.8989], ["Ta", 0.27, 0.4268, 0.3474], ["O", 0.4077, 0.6323, 0.6608], ["O", 0.6503, 0.2721, 0.7556], ["O", 0.0803, 0.129, 0.7324], ["O", 0.6252, 0.7295, 0.5313], ["O", 0.1863, 0.8156, 0.4716], ["O", 0.9114, 0.4118, 0.2443], ["O", 0.4883, 0.7757, 0.3085], ["O", 0.3842, 0.6792, 0.2001], ["O", 0.0118, 0.3438, 0.7515], ["O", 0.4155, 0.4992, 0.889], ["O", 0.7939, 0.065, 0.3909], ["O", 0.9381, 0.0182, 0.4596], ["Ta", 0.8078, 0.4927, 0.8471], ["O", 0.7841, 0.1244, 0.7527], ["H", 0.9291, 0.4103, 0.209], ["H", 0.0534, 0.2556, 0.2796], ["H", 0.3347, 0.5946, 0.18], ["H", 0.0965, 0.1608, 0.3114], ["H", 0.2795, 0.2155, 0.8393], ["H", 0.4368, 0.8795, 0.8534], ["H", 0.804, 0.6852, 0.897], ["H", 0.4102, 0.4121, 0.8759]]}, "definitions": "The barrier for holes is the channel's valence edge less the insulator's, and that for electrons is the insulator's conduction edge less the channel's. By our own rule, the glass's valence edge passes over one filled level for every 20 anions, which in oxides usually puts it 0.2 to 0.7 eV under the highest, and with nitrogen can put it further. Its conduction edge passes over up to as many empty levels that are spread over fewer than ten atoms.", "run_times": ["r²SCAN and HSE06 on the channel in our DFT code, 2 runs (3 to 12 atoms): 8 to 30 s each on 16 vCPUs (AMD EPYC, Intel Xeon).", "melt, quench and vibrations of the glass with PET-MAD, 6 runs (98 atoms): 900 to 1,981 s each on 4 vCPUs (AMD EPYC, Intel Xeon).", "r²SCAN relaxation of the glass in our DFT code, 6 runs (98 atoms): 135 to 507 s each on 16 vCPUs (AMD EPYC, Intel Xeon).", "levels of the glass in our DFT code, once with HSE06 and twice with dielectric-dependent PBE0, 6 runs (98 atoms): 205 to 414 s each on 16 vCPUs (AMD EPYC).", "melt and quench of the film with PET-MAD, 16 runs (117 atoms): 723 to 2,313 s each on 4 vCPUs (AMD EPYC, Intel Xeon).", "relaxation of the sheet on the film with PET-MAD and D3, 16 runs (153 atoms): 274 to 653 s each on 4 vCPUs (AMD EPYC, Intel Xeon).", "r²SCAN+rVV10 relaxation of the stack in our DFT code, 16 runs (153 atoms): 65 to 194 s each on 16 vCPUs (AMD EPYC, Intel Xeon)."]}